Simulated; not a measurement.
{"formula": "NaFe3Cl9", "space_group": "Cc", "property": "altermagnetism and spin splitting", "method": {"name": "r²SCAN+U+rVV10 (U = 2.5 eV on Fe)", "program": "dft", "known_error": "Its classing of a given order agreed with a second analysis for all 137 antiferromagnets in our tests, and r²SCAN overstated the largest splitting by 40% in the one metal that we set against photoemission (Yang et al., arXiv:2405.12575)."}, "notes": ["These values belong to the calculated collinear order, which may well not be the real one, and another order would have others.", "The remaining notes are on the crystal's structure and ground state.", "In our tests on five chlorides and bromides, the gap in r²SCAN with a U was up to 1.5 eV too narrow.", "r²SCAN+U+rVV10 can choose the wrong magnetic order, or give one to a crystal that really has none."], "caution": "The crystal's structure or ground state is in some doubt; see the notes after the results.", "values": {"is_altermagnet": true, "largest_spin_moment_within_a_sphere_μB": 3.87, "wave_type": "d", "mean_splitting_in_the_top_1_eV_of_filled_states_eV": 0.013, "mean_splitting_in_the_bottom_1_eV_of_empty_states_eV": 0.006, "largest_splitting_in_those_filled_states_eV": 0.058, "is_clearly_below_other_sorts_of_order": false, "best_other_order_less_best_altermagnet_meV_per_magnetic_atom": -0.4}, "structure": {"cell": {"a": 17.025, "b": 9.053, "c": 12.972, "beta": 133.67}, "sites": [["Na", "4a", 0, 0.218, 0], ["Fe", "4a", 0.1344, 0.4181, 0.8122], ["Fe", "4a", 0.2555, 0.0971, 0.7597], ["Fe", "4a", 0.3712, 0.404, 0.6839], ["Cl", "4a", 0.0259, 0.2935, 0.8141], ["Cl", "4a", 0.0551, 0.4802, 0.5972], ["Cl", "4a", 0.093, 0.1033, 0.5486], ["Cl", "4a", 0.1937, 0.3788, 0.4425], ["Cl", "4a", 0.2827, 0.2689, 0.9144], ["Cl", "4a", 0.2886, 0.1161, 0.3581], ["Cl", "4a", 0.3281, 0.4364, 0.269], ["Cl", "4a", 0.3748, 0.1474, 0.7431], ["Cl", "4a", 0.5043, 0.4078, 0.6893]], "relaxed_in": "r²SCAN+U+rVV10 (U = 2.5 eV on Fe)", "starting_structure": "a calculated one from the Alexandria database"}, "ground_state": {"method": "r²SCAN+U+rVV10", "program": "dft", "energy_above_hull_meV_per_atom": 100, "magnetic_order": "antiferromagnetic"}, "notes_on_the_results": {"notes": ["In the calculated order, spins are opposed in all of the Fe1–Fe2 pairs at 3.89 Å and in all of the Fe2–Fe3 pairs at 3.90 Å. An element's sites are numbered as they come in the structure. The real crystal's pattern can be another.", "It is an altermagnet, of d-wave type. No translation or inversion takes one spin's atoms to the other's, but a glide reflection does. So the two spins' bands are split, with a sign that changes across two surfaces through Γ. Of the orders that were searched, the best that isn't an altermagnet lies within 0.5 meV per Fe of it, which is too close to rank. That compares the best order of each sort on the structure and k-points of the search's rougher runs, and so leaves out what each gains by relaxing. An order that alternates from cell to cell is no altermagnet. For each of the 5 distinct ways to double the cell, the one that is most like this order was also run, with no atom moved from this order's own relaxed structure. The lowest of those, which alternates across the (1 0 −1) planes, lies within 0.5 meV per Fe of it, which is too close to rank. The energy that is given for the best other order counts the lowest of the doubled cells too.", "The splittings leave out spin–orbit coupling, and are between each band and the same band of the other spin at its k-point. A mean splitting is over a mesh of 251 k-points that is skewed to keep off the planes where symmetry allows no splitting. The largest splitting found in the top 1 eV of the filled states is 0.058 eV, between −0.92 and −0.87 eV from the valence top, at the zone-boundary point k = (0.5, 0.5, −0.5). Bands are paired in order of energy, which understates a splitting where they cross. Here k is in the reciprocal axes of the conventional cell.", "The remaining notes are on the crystal's structure and ground state.", "The crystal's relaxation moved far from the starting structure."]}, "run_times": {"this_property": ["r²SCAN+U+rVV10 single point with band energies (26 atoms, 60 k-points, bands at 125 k-points, spin-polarised): 4.8 min on 16 vCPUs (Intel Xeon).", "r²SCAN+U+rVV10 single point, 6 runs (spin-polarised): from 49 s to 2.3 min (both of those: 52 atoms, 16 k-points) on 16 vCPUs (Intel Xeon), summing to 7.7 min.", "Together these used 3.3 vCPU-hours."]}}